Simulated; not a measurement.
{"formula": "Rb2ErTmSe4", "space_group": "P2/m", "property": "band gap", "method": {"name": "HSE06, without phonons or spin–orbit coupling", "program": "our DFT code", "known_error": "In our tests on six semiconductors with 4f electrons in the core, HSE06's gap was narrower than the measured one, mostly an edge of absorption, by 0.35 eV on average and by up to 0.6."}, "notes": ["Real 4f levels can lie within the gap, and absorb light below it.", "Coordinates of k are in the reciprocal axes of the conventional cell.", "The remaining notes are on the crystal's structure and ground state.", "Er and Tm are calculated as trivalent, with their 4f electrons held in the core, so those moments and levels are left out. Their PAW files are pslibrary's, regenerated with an added f projector that was set by agreement with VASP.", "Tm's empty 4f level may really lie below the conduction band, and narrow the gap."], "structure": {"cell": {"a": 7.175, "b": 4.144, "c": 8.241, "beta": 106.88}, "sites": [["Rb", "1a", 0, 0, 0], ["Rb", "1e", 0.5, 0.5, 0], ["Er", "1f", 0, 0.5, 0.5], ["Tm", "1g", 0.5, 0, 0.5], ["Se", "2m", 0.2328, 0, 0.6954], ["Se", "2n", 0.2693, 0.5, 0.305]], "relaxed_in": "r²SCAN+rVV10", "starting_structure": "a calculated one from the Alexandria database"}, "values": {"band_gap_eV": 2.74, "gap_type": "direct", "valence_top_at": "Γ", "conduction_bottom_at": "Γ", "least_direct_gap_eV": 2.74}, "ground_state": {"method": "r²SCAN+rVV10", "program": "our DFT code", "energy_above_hull_meV_per_atom": 0, "band_gap_eV": 2.27, "magnetic_order_without_4f_moments": "none"}, "notes_on_the_results": {"notes": ["The conduction bands are as low at the zone-boundary point k = (0.5, 0.5, −0.5), to within 0.01 eV."]}, "run_times": {"this_property": ["Our DFT code, HSE06 single point with band energies (8 atoms, 50 k-points, bands at 6 k-points): 2.8 min on 16 vCPUs (Intel Xeon)."]}}